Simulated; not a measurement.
{"formula": "Rb2GaAlS4", "space_group": "Fddd", "property": "effective masses", "method": {"name": "r²SCAN+rVV10 without spin–orbit coupling or phonons, as the bare bands' conductivity masses, averaged over each edge's carriers at 300 K", "program": "The DFT code and BoltzTraP2 26.3.1", "known_error": "In our tests against HSE06 with spin–orbit coupling, r²SCAN's mean masses were 8% off for the electrons of 12 semiconductors and 13% off for the holes of nine, which were mostly too light."}, "notes": ["A carrier's mass is the harmonic mean over directions.", "The distance to the next band is the least at one k-point, among the states within 0.1 eV of the edge.", "The remaining notes are on the crystal's structure and ground state.", "The gap in r²SCAN+rVV10 is typically 20 to 30% too narrow, by our tests."], "values": {"electron_mass_mₑ": 0.45, "electron_masses_by_direction_mₑ": {"along a": 0.36, "along b": 0.47, "along c": 0.58}, "electron_density_of_states_mass_mₑ": 0.48, "effective_density_of_conduction_states_at_300_K_per_cm3": 8.4e+18, "conduction_bottom_at": "Γ", "distance_to_the_next_conduction_band_eV": 0.29, "hole_mass_mₑ": 2.0, "hole_masses_by_direction_mₑ": {"along a": 1.3, "along b": 1.5, "along c": 22}, "hole_density_of_states_mass_mₑ": 2.6, "effective_density_of_valence_states_at_300_K_per_cm3": 1e+20, "valence_top_at": "Γ", "distance_to_the_next_valence_band_eV": 0.0}, "structure": {"origin_choice": 2, "cell": {"a": 5.761, "b": 13.247, "c": 23.266}, "sites": [["Rb", "16g", 0.125, 0.125, 0.4461], ["Ga", "8a", 0.125, 0.125, 0.125], ["Al", "8b", 0.125, 0.125, 0.625], ["S", "32h", 0.1206, 0.2804, 0.9275]], "relaxed_in": "r²SCAN+rVV10", "starting_structure": "a calculated one from the Alexandria database"}, "ground_state": {"method": "r²SCAN+rVV10", "program": "dft", "energy_above_hull_meV_per_atom": 47, "magnetic_order": "none"}, "run_times": {"this_property": ["r²SCAN+rVV10 single point with band energies, 6 runs (16 atoms, 20 k-points): from 4 s (bands at 27 k-points) to 25 s (bands at 320 k-points) on 16 vCPUs, summing to 84 s.", "BoltzTraP2, band interpolation and Boltzmann transport (16 atoms, 6 bands, 516 irreducible k-points): 13 s on 4 vCPUs (Intel Xeon).", "Together these used 23 vCPU-minutes."]}}